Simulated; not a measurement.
{"formula": "CeAuO", "space_group": "P4/nmm", "property": "band gap", "method": {"name": "HSE06, without phonons or spin–orbit coupling", "program": "dft", "known_error": "In our tests HSE06 left no gap in two magnets that are measured to have one of about 1 eV or more."}, "notes": ["The calculation keeps the crystal's symmetry, so it could miss a gap that needs orbitals or charges to order, or atoms to pair.", "The remaining notes are on the crystal's structure and ground state.", "r²SCAN leaves the 4f electron of trivalent Ce at the Fermi level, which can make an insulator a metal. A partly filled 4f shell has several states in r²SCAN, and a calculation can end in one that is up to 0.1 eV per atom above the lowest.", "Without a U, r²SCAN can turn an insulating oxide or halide with moments into a metal.", "r²SCAN can give a metal moments that are too large, or that the real one lacks, and can choose the wrong order."], "caution": "Some of these results are doubtful; see the notes after them.", "values": {"band_gap_eV": 0.0, "sizes_of_the_largest_moments_within_atomic_spheres_μB": {"Ce": 0.9}}, "structure": {"origin_choice": 2, "cell": {"a": 3.966, "c": 7.393}, "sites": [["Ce", "2c", 0.25, 0.25, 0.166], ["Au", "2c", 0.25, 0.25, 0.5881], ["O", "2a", 0.75, 0.25, 0]], "relaxed_in": "r²SCAN", "starting_structure": "a calculated one, made by putting other elements into a structure from the Materials Project or the Crystallography Open Database and relaxing it with the learned potential PET-OMat"}, "ground_state": {"method": "r²SCAN", "program": "dft", "energy_above_hull_meV_per_atom": 0, "band_gap_eV": 0.0, "band_gap_with_spin_orbit_eV": 0.0, "magnetic_order": "ferromagnetic", "kind_of_order_is_decided_in_this_method": false}, "notes_on_the_results": {"notes": ["It isn't counted as a half-metal in HSE06: the majority spin has a gap of 0.13 eV, but the Fermi level lies at or beyond its upper edge.", "HSE06's state is the lower of two that were found with the d or f orbitals filled differently, by 6 meV per atom.", "The remaining notes are on the crystal's structure and ground state.", "A distortion to a lower symmetry strains the crystal by up to 0.6% and shifts atoms by up to 0.02 Å, which is averaged out in the structure that is given."]}, "run_times": {"this_property": ["HSE06 single point with band energies, 2 runs (6 atoms, 140 k-points, bands at 9 k-points, spin-polarised): 5.5 to 30 min each on 16 vCPUs (Intel Xeon).", "PBEsol+U single point, 3 runs (6 atoms, 24 k-points, spin-polarised): 9 to 58 s each on 4 vCPUs (Intel Xeon), summing to 81 s.", "PBEsol+U search for the lowest filling of the orbitals (6 atoms, 24 k-points, spin-polarised, light settings): 21 s on 4 vCPUs (Intel Xeon).", "Together these used 9.5 vCPU-hours."]}}